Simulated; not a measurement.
{"formula": "Sc2Ti4Sn3C3", "space_group": "C2/c", "property": "Bader charges", "method": {"name": "r²SCAN, with Bader's analysis of the density", "program": "our DFT code", "known_error": "In our tests on over 100 crystals, our DFT code's and VASP's mean charges of an element differed by 0.01 e in the median, and by about 0.3 e at most, in perchlorates, where our DFT code's match a calculation with all the electrons."}, "notes": ["A Bader charge is not an oxidation state: in a salt it's usually smaller, and in an alloy it also counts how the atoms share the space.", "Our own script averages the atoms' charges, and gives any maximum of the density on a bond between two like atoms of a non-metal or metalloid to those atoms.", "Electrons between the atoms, as in an electride, count as an atom's unless the density has a maximum there.", "The values leave out spin–orbit coupling."], "values": {"mean_charges_e": {"Sc": 1.58, "Ti": 1.51, "Sn": -0.93, "C": -2.14}, "mean_basin_volumes_Å3": {"Sc": 10.4, "Ti": 10.2, "Sn": 27.9, "C": 15.1}}, "structure": {"cell": {"a": 9.694, "b": 5.597, "c": 14.407, "beta": 103.03}, "sites": [["Sc", "8f", 0.0507, 0.0808, 0.9114], ["Ti", "8f", 0.1096, 0.412, 0.0773], ["Ti", "8f", 0.2264, 0.4195, 0.4227], ["Sn", "4e", 0, 0.5608, 0.25], ["Sn", "8f", 0.1786, 0.0951, 0.2512], ["C", "4c", 0.25, 0.25, 0], ["C", "8f", 0.0873, 0.2619, 0.4999]], "relaxed_in": "r²SCAN", "starting_structure": "a calculated one from the Open Quantum Materials Database"}, "ground_state": {"method": "r²SCAN", "program": "our DFT code", "energy_above_hull_meV_per_atom": 39, "magnetic_order": "none"}, "run_times": {"this_property": ["Our DFT code, r²SCAN single point with Bader charges (24 atoms, 243 k-points): 48 s on 16 vCPUs (Intel Xeon)."]}}